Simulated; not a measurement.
{"step": "CHC* → C2* + H*", "face": "η₂-CuAl(001)", "about": "Part of a network of reactions for the thermal atomic layer deposition of CuAl on itself. The slab was cut from the crystal at rev-vdW-DF2's lattice (a = 12.064, b = 4.085, c = 6.914 Å), and is 11.3 Å thick, with its lowest 70% of atoms held and Al and Cu outermost. That cell is monoclinic, with β = 124.9°. In rev-vdW-DF2 it had the lowest surface energy of 43 endings of 6 low-index faces that aren't polar, each in its smallest cell, at chemical potentials midway between those of the film's equilibria with its two neighbouring solids. In rev-vdW-DF2's tests of this slab with Cl, CO and an adatom, a finer k-mesh than the energies' moved an energy of adsorption by up to 0.02 eV (1.6%), a wider cell (where the site was the same) by 0.01 eV (1.1%), and more held layers by 0.05 eV (3.6%), where the percentages are of those energies' mean size. The film is taken to be this form of the crystal, though it may grow in another, or be amorphous.", "method": "Plane-wave PAW DFT in our DFT code. rev-vdW-DF2 made the structures and vibrations, from starts that learned potentials proposed, and r²SCAN+rVV10, optB88-vdW and RPBE are single points on those structures. optB88-vdW is close kin to rev-vdW-DF2, so their agreement shows little, and RPBE has no dispersion, so it binds large fragments too weakly. A star marks what is adsorbed. Each fragment is alone in its cell on a clean face, where a film that grows is crowded and rough. Energies are electronic, with no zero-point energy unless they say so. The slab is Al60Cu55, with its lowest 80 atoms held, in a cell of 1.23 nm² by 27.5 Å, with a dipole correction. Its k-mesh is 2×2 shifted for structures and 3×3 shifted for energies, which are extrapolated from a Gaussian smearing of 0.2 eV. Each energy had a search for lower electronic states. rev-vdW-DF2's also tested for a magnet, and the other methods have spin only where it found one. Wavenumbers are with the slab held still, so by the reduced mass the stretch of a bond to one of its atoms is too low, by up to about half where that atom is much the lighter. Reactants and products are each at their lowest found, and apart, from runs that aren't among those timed here. Atoms count as bonded within 1.22 times the sum of their covalent radii plus 0.1 Å, and hollows of different stacking aren't told apart.", "search": "The learned potential PET-MAD began 18 scans and 40 guesses with the bonds half made, and refined the lowest, which it also tried at 24 other places. Another learned potential climbed from 32 copies of the lowest tops. DFT tried 4 of the lowest paths, and a lower one may exist. Moves between sites and conformers are taken to be faster than the step. One calculator jumped between all these structures, which is the likely cause of any warning on its trajectory's energy.", "known_errors": ["Against 15 barriers of small molecules on Ru, Rh, Ir and NiAl, derived from measurements (three are those of functionals that match molecular beams, one of them RPBE), the mean absolute error was 0.41 eV (46% of the mean size) in rev-vdW-DF2, 0.50 (55%) in r²SCAN+rVV10, 0.35 (39%) in optB88-vdW and 0.16 (18%) in RPBE. On average rev-vdW-DF2 put the 7 from the gas 0.56 eV (77%) too low, the 5 splittings on the surface 0.29 eV (31%) too low and the 3 recombinations 0.28 eV (22%) too high. In rev-vdW-DF2, 29 differences between them of over 0.2 eV (0.87 on average) were 58% off, and 86% had the right sign. So rev-vdW-DF2 missed our pass mark (0.2 eV and 25%, with differences under 50% off and 85% right in sign). RPBE met it. Trends between faces are barely tested. No measured case had a halogen, a precursor or a large ligand, or was on Mo or a silicide.", "A random 162 steps were searched again on PET-MAD alone, about three times as hard and from another seed. In rev-vdW-DF2 its top was over 0.1 eV lower (about 14% of a typical barrier) in 24, and that much higher in 11. Only 10 of the lower ones were converged saddles that lead to the products, and those were at most 0.5 eV lower.", "As a test of the program alone, VASP made r²SCAN+rVV10 single points on the same structures for 1099 steps of smaller fragments without spin. Its barriers differed from our DFT code's by a mean 0.004 eV (0.6% of their mean size), and by at most 0.03."], "outcome": "The top is a saddle that was converged on DFT's forces, with a negative curvature along its mode. DFT relaxations from its two sides gave the structures before and after it. Those could stop at 0.05 eV/Å, so either may be a shelf and no true minimum.", "top_above_the_reactants_eV": {"rev-vdW-DF2": 0.88, "r²SCAN+rVV10": 0.87, "optB88-vdW": 0.91, "RPBE": 1.13, "range": "0.26 eV, 27% of their mean size (0.04 eV without RPBE)"}, "reaction_energy_eV": {"rev-vdW-DF2": 0.29, "r²SCAN+rVV10": 0.19, "optB88-vdW": 0.25, "RPBE": 0.43, "range": "0.24 eV, 83% of their mean size (0.10 eV without RPBE)", "signs": "agree"}, "rates": {"about": "By transition-state theory, at kT/h over the highest in free energy of the top and the two sides, with no tunnelling, diffusion or count of equivalent paths. Where two fragments meet, a constant is per site, and is to be multiplied by both coverages. The adsorbate's atoms vibrate harmonically on a rigid slab, with imaginary modes and those under 50 cm⁻¹ raised to that, which understates the entropy of what is loosely bound.", "°C": [200, 300, 400], "forward": {"rev-vdW-DF2_zero_point_change_to_the_top_eV": -0.11, "rev-vdW-DF2_prefactor_over_the_top_at_300_°C_per_s": "1.8e+12", "log10_rate_constant_per_s": {"rev-vdW-DF2": [4.1, 5.5, 6.5], "r²SCAN+rVV10": [4.1, 5.6, 6.6], "optB88-vdW": [3.8, 5.3, 6.3], "RPBE": [1.4, 3.3, 4.6], "range": [2.7, 2.3, 2.0], "range_without_RPBE": [0.3, 0.3, 0.3]}}, "backward": {"rev-vdW-DF2_zero_point_change_to_the_top_eV": -0.03, "rev-vdW-DF2_prefactor_over_the_top_at_300_°C_per_s": "3.6e+12", "log10_rate_constant_per_s": {"rev-vdW-DF2": [6.5, 7.6, 8.3], "r²SCAN+rVV10": [5.5, 6.8, 7.6], "optB88-vdW": [5.8, 7.0, 7.8], "RPBE": [5.3, 6.6, 7.5], "range": [1.2, 1.0, 0.8], "range_without_RPBE": [1.0, 0.8, 0.7]}}}, "in_rev-vdW-DF2": {"apart": {"CHC*": "C to 2 Al; C to 1 Al", "C2*": "C to 1 Al and 1 Cu (×2)", "H*": "H to 1 Al"}, "along_the_path": {"before": {"eV_against_the_top_on_the_structures_mesh": -0.76, "parting_C2–H3_Å": 1.11, "bonded": "C to 2 Al and 2 Cu; C to 2 Al"}, "top": {"eV_against_the_top_on_the_structures_mesh": 0.0, "parting_C2–H3_Å": 1.77, "bonded": "C to 1 Al and 2 Cu; C to 2 Al; H to 1 Al"}, "after": {"eV_against_the_top_on_the_structures_mesh": -0.37, "parting_C2–H3_Å": 2.94, "bonded": "C to 1 Al and 1 Cu; C to 2 Al; H to 1 Al"}}, "at_the_top": {"bonds_to_the_slab_Å": {"C1–Cu(s)": [1.97, 2.34], "C1–Al(s)": [1.97], "C2–Al(s)": [2.02, 2.55], "H3–Al(s)": [1.67]}, "own_bonds_Å": {"C1–C2": 1.31}, "bader_charge_e": -2.18, "bader_charges_e": {"C1": -0.92, "C2": -0.73, "H3": -0.53}, "work_function_eV": {"clean": 4.09, "with_it": 4.34}, "d_band_centre_of_the_bonded_atoms_when_clean_eV": -3.59, "largest_move_of_a_slab_atom_Å": 0.38, "wavenumbers_cm-1": "719i 270 293 365 402 493 732 1485 1586", "structure_Å": "C1 0.00 0.00 1.01; C2 0.11 1.30 1.13; H3 -1.49 1.96 1.51; Cu(s) -0.10 0.76 -1.20; Cu(s) -1.24 -1.18 0.04; Al(s) 1.40 -1.06 0.12; Al(s) 1.07 2.77 0.15; Al(s) -2.27 1.26 0.22"}}, "run_times": ["a search for a fragment's poses with the learned potential PET-MAD (118 atoms): 316 s on 16 vCPUs (Intel Xeon).", "a search for a step's saddles with the learned potential PET-MAD (118 atoms): 716 s on 16 vCPUs (AMD EPYC).", "rev-vdW-DF2 search for a saddle and its ends in our DFT code, with the learned potential PET-MAD choosing the steps, 2 runs (118 atoms): 716 to 971 s each on 16 vCPUs (AMD EPYC, Intel Xeon).", "rev-vdW-DF2 relaxation of a slab in our DFT code (115 atoms): 109 s on 16 vCPUs (Intel Xeon).", "rev-vdW-DF2 single point on a slab in our DFT code, with a search for lower electronic states, 3 runs (115 to 118 atoms): 61 to 944 s each on 16 vCPUs (Intel Xeon).", "r²SCAN+rVV10 single point on a slab in our DFT code, with a search for lower electronic states, 2 runs (115 to 118 atoms): 171 to 282 s each on 16 vCPUs (AMD EPYC).", "optB88-vdW single point on a slab in our DFT code, with a search for lower electronic states, 2 runs (115 to 118 atoms): 266 s each on 16 vCPUs (Intel Xeon).", "RPBE single point on a slab in our DFT code, with a search for lower electronic states, 2 runs (115 to 118 atoms): 43 to 72 s each on 16 vCPUs (AMD EPYC, Intel Xeon).", "searches for saddles and their ends with a learned potential, and not DFT (118 atoms): 9 s on one shared H100.", "rev-vdW-DF2 force constants of an adsorbate by finite differences in our DFT code (118 atoms): 1,425 s on 16 vCPUs (Intel Xeon)."]}